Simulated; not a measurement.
{"formula": "SmAlO3", "space_group": "Pnma", "property": "the electronic and static permittivities, Born charges and optical vibrations at Γ", "method": {"name": "the dielectric response, starting from the crystal as relaxed in LDA", "program": "our DFT code", "run_in": "LDA", "as_run": ["Our DFT code calculated the response to a field and the vibrations at Γ by perturbation theory in LDA, for the relaxed crystal."], "by_quantity": ["birefringence: LDA, of the electrons alone, at long wavelengths; in size", "refractive index: LDA, of the electrons alone, at long wavelengths"], "in_general": "Perturbation theory gives the electronic permittivity and, except in most magnets, the Born charges. Where it can't take the ground state's functional, another stands in. Harmonic vibrations give the ions' part. Against measurements, r²SCAN's electronic permittivity was typically 5% off (HSE06's 2%), at worst 31% high or 66% low, and the top frequency 3%. Across 120 crystals, r²SCAN's static permittivity was typically 4% off below 20, and 21% above. Our DFT code gives the electrons' response and force constants. A repeat uses VASP. Our own scripts take slopes where runs give only forces or Berry phases, impose symmetry and sum rules, find the modes, and apply Gonze and Lee's formulas.", "caveats": ["Our PAW files hold the 4f electrons of Sm in the core, as those of a trivalent ion, so its 4f moments and levels are left out unless a method treats that shell by name."]}, "notes": ["Our DFT code calculated the response to a field and the vibrations at Γ by perturbation theory in LDA, for the relaxed crystal."], "structure": {"cell": {"a": 5.23, "b": 7.382, "c": 5.227}, "sites": [["Sm", "4c", 0.0303, 0.25, 0.4924], ["Al", "4a", 0, 0, 0], ["O", "4c", 0.4897, 0.25, 0.5689], ["O", "8d", 0.2227, 0.537, 0.7235]], "relaxed_in": "LDA", "starting_structure": "a measured one from the Crystallography Open Database"}, "values": {"electronic_permittivity": 4.42, "static_permittivity": 18.5, "refractive_index": 2.101, "birefringence": 0.045, "lowest_optical_vibration_at_Γ_in_cm⁻¹": 84, "highest_vibration_at_Γ_without_the_longitudinal_shift_in_cm⁻¹": 764, "highest_vibration_at_Γ_with_the_longitudinal_shift_in_cm⁻¹": 766}, "notes_on_the_results": {"notes": ["Electronic permittivity ε∞, with the ions held: 4.42 along a, 4.32 along b and 4.51 along c, with a mean of 4.42. Well below the gap and above the vibrations, the mean gives a refractive index of 2.101, and the birefringence is 0.045.", "Born charges in e, as means over directions: Sm +4.10, Al +2.94, O1 −2.34 (principal values −2.54, −2.34 and −2.15), O2 −2.35.", "Static permittivity, with the ions free and the cell held: 20.2 along a, 17.4 along b and 17.9 along c, with a mean of 18.5. Of the 14.1 that the ions add to the mean, 3.46 comes from the vibration at 202 cm⁻¹ (kinetic energy 50% O, 34% Sm and 16% Al), 2.83 from that at 213 cm⁻¹ (50% O, 32% Sm and 18% Al) and 2.76 from that at 222 cm⁻¹ (49% O, 32% Sm and 19% Al). The lowest vibration that adds 0.1 or more is at 142 cm⁻¹ (90% Sm), and adds 0.29. The polar vibrations' mean frequency, weighted by what each adds and taken over inverse squares, is 242 cm⁻¹.", "Optical vibrations at Γ, without the longitudinal shift, run from 84 to 764 cm⁻¹, and number 57. The lowest one's kinetic energy is 87% Sm and 13% O, and the highest one's 100% O. With the field that a long polar wave brings, the highest frequency in any direction is 766 cm⁻¹, and that vibration's kinetic energy is 68% O and 30% Al."]}, "run_times": {"this_calculation": ["Our DFT code, LDA DFPT Γ-point phonons, permittivity and Born charges with their ground state (20 atoms, 54 k-points, 96-point k-mesh for the field's response in a reduced basis): 61 s on 16 vCPUs (AMD EPYC)."]}}